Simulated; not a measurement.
{"material": "amorphous B₄₉H₃₀N₂₁ at 2.651 g/cm³", "nominal_atomic_percent": {"B": 49.0, "H": 30.0, "N": 21.0}, "how_its_cells_were_made": "Learned potentials (NEPs) cooled 6 melts of about 127 atoms (starting temperature 3700 to 4000 K) at 8.4 to 35 K/ps, at the stated density. Of several coolings of each, the amorphous one of lowest energy was annealed by the learned potential PET-MAD. The amorphous ones were 6 from NEP89. VASP, in r²SCAN+rVV10 without spin, then relaxed each glass's atoms at 0 K. Springs hindered gas molecules from forming while it was hot. The density is an input. So fast a quench leaves far more dangling bonds than a real film has, and the composition may really crystallise or unmix.", "cell": "Number 4 of 6. One cell's values scatter about the glass's.", "atoms_in_the_cell": {"B": 62, "H": 38, "N": 26}, "structure": {"method": "A learned potential's quench, last relaxed in r²SCAN+rVV10 by our DFT code.", "cubic_cell_side_angstrom": 8.759, "positions_angstrom": {"B": [[2.28, 4.77, 3.84], [8.74, 6.05, 7.43], [1.95, 6.95, 8.72], [6.47, 5.85, 0.82], [0.36, 3.89, 0.07], [5.45, 1.26, 0.39], [7.57, 8.31, 8.6], [8.44, 2.02, 1.58], [7.82, 4.71, 1.03], [4.0, 7.94, 4.98], [3.13, 7.02, 3.16], [4.94, 1.39, 4.35], [0.1, 3.99, 3.06], [1.57, 3.96, 6.26], [0.0, 2.1, 0.01], [5.35, 7.4, 2.14], [8.72, 3.3, 6.14], [6.92, 5.58, 3.24], [4.2, 0.84, 6.7], [8.57, 1.46, 6.34], [7.6, 3.13, 0.47], [1.3, 2.21, 5.99], [1.96, 7.62, 5.94], [4.6, 3.91, 0.4], [1.13, 1.34, 7.52], [7.91, 3.71, 4.85], [1.3, 8.75, 3.32], [1.6, 2.7, 8.66], [6.12, 7.27, 8.56], [8.3, 0.25, 5.27], [1.93, 4.17, 7.95], [3.65, 0.41, 2.15], [5.94, 1.65, 1.92], [8.17, 6.55, 5.07], [2.0, 8.67, 7.44], [6.1, 7.85, 6.1], [6.35, 0.54, 8.03], [5.87, 2.85, 0.76], [7.72, 6.7, 8.52], [4.57, 5.1, 2.61], [0.36, 4.51, 7.29], [3.36, 5.65, 5.32], [6.62, 2.16, 8.15], [1.13, 7.26, 7.27], [1.98, 2.23, 2.8], [7.97, 0.98, 7.83], [8.32, 7.69, 7.24], [3.82, 0.74, 0.41], [6.24, 4.47, 0.07], [2.66, 1.92, 0.84], [0.16, 5.95, 0.64], [3.96, 7.26, 7.36], [1.16, 1.17, 0.78], [4.77, 3.13, 6.31], [2.42, 2.72, 7.13], [0.57, 6.4, 2.75], [0.96, 6.25, 5.74], [8.16, 1.61, 3.47], [3.23, 5.01, 8.68], [6.28, 3.27, 4.58], [6.67, 5.0, 4.83], [4.13, 2.33, 8.68]], "H": [[1.95, 7.67, 0.88], [6.29, 2.71, 7.13], [5.01, 4.07, 3.01], [7.42, 5.55, 5.69], [0.21, 6.84, 1.59], [5.35, 7.69, 0.62], [6.0, 0.85, 4.44], [6.17, 8.21, 2.35], [6.89, 3.67, 2.48], [1.78, 8.62, 5.34], [2.98, 0.95, 4.96], [7.76, 2.36, 6.49], [3.84, 6.84, 0.59], [8.01, 8.37, 0.93], [5.86, 8.04, 4.02], [6.5, 4.57, 7.68], [1.61, 1.68, 5.0], [5.52, 6.51, 4.58], [0.94, 0.05, 1.07], [1.45, 5.87, 0.6], [4.1, 4.89, 5.82], [3.69, 3.24, 3.89], [3.25, 7.92, 4.08], [2.36, 2.88, 4.65], [4.26, 2.3, 2.64], [6.19, 1.13, 6.08], [1.46, 7.14, 4.31], [7.79, 7.6, 3.31], [2.76, 2.67, 1.8], [8.03, 3.89, 7.09], [4.28, 4.45, 8.04], [3.09, 3.97, 1.71], [1.56, 4.81, 1.89], [0.07, 4.33, 4.29], [5.2, 4.11, 6.73], [7.49, 0.24, 2.05], [5.6, 5.96, 7.04], [5.66, 5.11, 5.42]], "N": [[7.36, 2.53, 4.23], [3.98, 7.71, 2.25], [7.62, 7.77, 5.84], [3.52, 5.67, 3.66], [3.91, 0.65, 5.23], [0.52, 2.6, 2.75], [7.35, 1.22, 2.25], [3.72, 4.66, 1.36], [3.37, 7.03, 5.96], [4.71, 1.42, 2.84], [3.39, 6.47, 8.5], [5.49, 6.96, 7.21], [7.59, 4.44, 2.48], [5.72, 0.44, 6.66], [3.89, 2.29, 7.14], [1.62, 7.31, 3.23], [5.03, 2.77, 4.97], [2.67, 3.29, 3.77], [2.35, 0.83, 2.98], [8.03, 6.62, 3.52], [5.8, 6.01, 2.27], [1.18, 5.01, 2.81], [5.42, 7.52, 4.77], [3.51, 8.71, 7.74], [0.04, 0.36, 3.93], [1.91, 5.09, 5.3]]}}, "density": {"method": "It's an input.", "g_per_cm3": 2.65}, "pressure": {"method": "The static pressure at that density, in r²SCAN+rVV10 by our DFT code.", "known_error": "It was within 1.5 GPa of VASP's in 19 films. It depends on the quench, and isn't a prediction of a deposited film's stress.", "caution": "Some of these results are doubtful; see the notes after them.", "gpa": 31.1, "notes_on_the_results": {"caution": ["At this density the quenched network is strongly compressed, so the values below aren't those of a film that is free of stress."]}}, "thermal_conductivity": {"method": "Calculated by the harmonic theory of Allen and Feldman, in r²SCAN+rVV10 without spin, by our plane-wave PAW DFT code. That relaxed the cell's atoms again at its volume, to 0.003 eV/Å, and found its force constants by perturbation theory, at 500 eV and the k-point (¼, ¼, ¼). They were interpolated to 4×4×4 wavevectors. The long-ranged forces of the Born charges are left out in this cell, and the levels there are smeared by 0.05 eV. A mode's diffusivity sums its couplings to the others by the heat flux, and we gave that sum's delta function a Gaussian's standard deviation of 2.4 meV, which is four spacings of the lower half of the modes. The modes have Bose–Einstein statistics, and the structure is frozen at every temperature. Anharmonicity, the long free paths of sound waves, any electrons' heat and a film's interfaces are left out.", "known_error": "It failed its check, and can read far too low. For 17 films of silicon nitride, silicon and carbon at room temperature, it gave a median 0.7 of the measured value, and 0.4 to 1.0 for eight in ten. It told them apart no better than one constant does. Hydrogenated silicon came out at a third of the measured value, and a bulk diamond-like carbon at under a tenth. Three carbon films read 0.8 to 1.5 at room temperature, and 0.4 to 0.9 at 100 K.", "cautions": ["Some of these results are doubtful; see the notes after them."], "at_300_k_w_per_m_k": 1.74, "along_x_y_and_z_at_300_k_w_per_m_k": [1.9, 1.82, 1.51], "by_temperature_w_per_m_k": {"100 K": 0.475, "150 K": 0.858, "200 K": 1.21, "250 K": 1.5, "300 K": 1.74, "400 K": 2.09, "500 K": 2.32, "600 K": 2.47}, "notes_on_the_results": {"cautions": ["In this cell, halving or doubling the Gaussian changes the value at 300 K by 14%.", "In this cell, halving or doubling the Gaussian changes the value at 100 K by 40%.", "Its response to a field was very uneven, or off by over 10% by the program's estimate, so it was run again without the field."]}}, "run_times": ["r²SCAN+rVV10 relaxation, perturbation theory with a field and Allen–Feldman sums in our DFT code (126 atoms): 468 s on 16 vCPUs (AMD EPYC).", "r²SCAN+rVV10 relaxation, perturbation theory and Allen–Feldman sums in our DFT code (126 atoms): 318 s on 16 vCPUs (AMD EPYC)."]}